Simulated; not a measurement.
{"formula": "HfW2O8", "space_group": "P2_13", "property": "orbital make-up of the electronic states", "method": {"name": "r²SCAN, with Löwdin's projections of the states", "program": "our DFT code", "known_error": "In our tests on 61 crystals, our DFT code and VASP agreed within 0.05 eV on a centre and 1 point on a share nine times in ten, but another choice of orbitals often changes a share by 10 to 60% of itself, and typically moves a centre by 0.1 eV, or by 0.3 for an early metal's d and 0.7 for a metal's p."}, "notes": ["Our DFT code projects the states on free atoms' orbitals, made orthogonal by Löwdin's method, and our own script averages over energy, so counts and shares are approximate.", "A shell's centre is the mean energy of the middle 80% of its filled states, over all its element's atoms, and its marks are the means around their 10% and 90% points. Its count includes its share of the bonds, so a formally empty shell has one too.", "What a shell has below the lowest energy that is counted, as in the 2s bands of N, O and F, is left out, so its count can be short.", "Energies are from the valence-band top, and states are counted down to −12 eV. A shell may have gaps between its marks, so its centre is a mean and needn't be a level. Weight in a distant band can pull a mark far out, and the centre too.", "The shares of the highest filled and the lowest empty state are means over any states that are degenerate with them. Those within 0.3 eV can differ, since a flatter band nearby can outweigh that state.", "The rest of the states lies in shells that aren't named, such as most elements' outer s, or in no orbital, as between the atoms. Most metals' empty p shells aren't projected on, so their neighbours' counts and shares take in part of that weight.", "These states are calculated without spin–orbit coupling, which would split Hf 5d and W 5d.", "The remaining notes are on the crystal's structure and ground state.", "In a wide-gap oxide of Ti, V, Nb, Ta, Mo or W, the gap in r²SCAN is typically 0 to 15% below the measured edge of absorption, by our tests."], "values": {"filled_shells": {"Hf 5d": {"electrons_per_atom": 1.6, "centre_eV": -3.3, "lower_mark_eV": -4.8, "upper_mark_eV": -1.3}, "W 5d": {"electrons_per_atom": 3.1, "centre_eV": -3.66, "lower_mark_eV": -4.8, "upper_mark_eV": -2.2}, "O 2p": {"electrons_per_atom": 4.8, "centre_eV": -2.1, "lower_mark_eV": -4.5, "upper_mark_eV": -0.4}}, "shares_within_0.3_eV_of_the_valence_band_top_percent": {"O 2p": 97, "W 5d": 1, "Hf 5d": 1, "the rest": 1}, "shares_within_0.3_eV_of_the_conduction_band_bottom_percent": {"W 5d": 48, "Hf 5d": 29, "O 2p": 19, "the rest": 4}, "shares_of_the_highest_filled_state_percent": {"O 2p": 98, "the rest": 1}, "shares_of_the_lowest_empty_state_percent": {"W 5d": 47, "Hf 5d": 33, "O 2p": 16, "the rest": 4}}, "structure": {"cell": {"a": 9.171}, "sites": [["Hf", "4a", 0.2515, 0.2515, 0.2515], ["W", "4a", 0.5913, 0.5913, 0.5913], ["W", "4a", 0.8509, 0.8509, 0.8509], ["O", "4a", 0.4834, 0.4834, 0.4834], ["O", "4a", 0.7418, 0.7418, 0.7418], ["O", "12b", 0.038, 0.8069, 0.8178], ["O", "12b", 0.0446, 0.3028, 0.188]], "relaxed_in": "r²SCAN", "starting_structure": "a calculated one from the Materials Project"}, "ground_state": {"method": "r²SCAN", "program": "our DFT code", "energy_above_hull_meV_per_atom": 40, "magnetic_order": "none"}, "run_times": {"this_property": ["Our DFT code, r²SCAN single point with density of states (44 atoms, 3×3×3 k-mesh, 6×6×6 k-mesh for the density of states): 94 s on 16 vCPUs (AMD EPYC)."]}}